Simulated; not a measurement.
{"formula": "Zr4AlGe7", "space_group": "I-4m2", "property": "plasma frequency and Fermi velocity", "method": {"name": "r²SCAN", "program": "The DFT code and BoltzTraP2 26.3.1", "known_error": "In our tests on 28 metals, its plasma frequencies missed the measured ones by 13% in the median and were mostly too high, most of all in the magnets Fe and FeSn, at 1.7 and 2.6 times the measured."}, "notes": ["BoltzTraP2 interpolated the bands from 572 irreducible k-points. The sums over the Fermi surface are at 300 K, without spin–orbit coupling. The plasma frequency is Drude's, unscreened. All electrons are taken to have one mean free path λ, which isn't calculated. Correlations that make electrons heavier are left out."], "structure": {"cell": {"a": 3.802, "c": 30.124}, "sites": [["Zr", "4e", 0, 0, 0.1776], ["Zr", "4f", 0, 0.5, 0.0743], ["Al", "2a", 0, 0, 0], ["Ge", "2b", 0, 0, 0.5], ["Ge", "2c", 0, 0.5, 0.25], ["Ge", "2d", 0, 0.5, 0.75], ["Ge", "4e", 0, 0, 0.347], ["Ge", "4f", 0, 0.5, 0.5925]], "relaxed_in": "r²SCAN", "starting_structure": "a calculated one, made by putting other elements into a structure from the Materials Project or the Crystallography Open Database and relaxing it with the learned potential PET-OMat"}, "values": {"plasma_frequency_eV": 2.69, "rms_fermi_velocity_1e5_m_per_s": 5.44, "resistivity_times_mean_free_path_1e-16_ohm_m2": 38.7, "lowest_plasma_frequency_eV": 1.82, "highest_plasma_frequency_eV": 3.03, "resistivity_times_mean_free_path_along_best_axis_1e-16_ohm_m2": 30.7, "resistivity_times_mean_free_path_along_worst_axis_1e-16_ohm_m2": 81.6}, "ground_state": {"method": "r²SCAN", "program": "dft", "energy_above_hull_meV_per_atom": 0, "magnetic_order": "none"}, "notes_on_the_results": {"notes": ["The plasma frequency is 3.03 eV in the ab plane and 1.82 along c, with a root mean square of 2.69. On their own k-mesh, these sums have 0.17 states per eV and atom at the Fermi level.", "The resistivity times λ is 30.7 × 10⁻¹⁶ Ω m² in the ab plane and 81.6 along c, with a harmonic mean of 38.7."]}, "run_times": {"this_property": ["r²SCAN single point with band energies (12 atoms, 200 k-points, bands at 45 k-points): 27 s on 4 vCPUs (AMD EPYC).", "r²SCAN single point with band energies, 6 runs (12 atoms, 200 k-points): from 15 s (bands at 119 k-points) to 47 s (bands at 572 k-points) on 16 vCPUs, summing to 3.4 min.", "BoltzTraP2, band interpolation and Boltzmann transport, 4 runs (12 atoms): from 3 s (4 bands, 45 irreducible k-points) to 6 s (5 bands, 572 irreducible k-points) on 4 vCPUs (AMD EPYC), summing to 16 s.", "Together these used 57 vCPU-minutes."]}}